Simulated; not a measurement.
{"material": "AlN with Ca on 8.33% of the cation sites and Ta on 4.17% of the cation sites, stress-free", "series": ["AlN with 4 X on cation sites and 2 Ta on cation sites, in a cell of 48 formula units, stress-free: the element X changes", "AlN with 4 Ca on cation sites and 2 X on cation sites, in a cell of 48 formula units, stress-free: the element X changes", "AlN with 2n Ca on cation sites and n Ta on cation sites, in a cell of 48 formula units, stress-free: the number n changes"], "method": "Plane-wave PAW DFT in our DFT code, with static nuclei, in a neutral periodic cell of 48 formula units, Al42Ca4Ta2N48. Structures were searched with the learned potential PET-MAD, which also proposed the steps, and relaxed on r²SCAN+rVV10's forces at the k-point (¼, ¼, ¼). Values in r²SCAN, PBEsol and LDA are each relaxed again in that functional, on its own lattice, and HSE06's are single points on the r²SCAN+rVV10 structures. Energies, gaps and charges are taken on four k-points that include Γ, after a search for lower electronic states, which also tries spin in the main method, and in the others if the gap is narrow. A gap is between the last filled and the first empty level there, a defect's included. The smooth cutoff is centred at 570 eV, or 510 eV in HSE06. The cell's size and c/a are free, and it keeps its hexagonal or cubic shape. The cations are in one fixed quasi-random arrangement. Coordinations are Hoppe's effective ones, with their weighted bond lengths. The layered structure is the wurtzite's own cell, relaxed with each column's mean buckling held at zero, so it needn't be a minimum. Rock salt and zinc blende have a quasi-random arrangement of their own. Two cells' levels are lined up by the mean electrostatic potential at their N atoms. There is no vibrational, surface or interface energy.", "known_errors": ["The checks against measurements give mean differences, for r²SCAN+rVV10 unless another method is named. Our marks were set beforehand. A value's is in brackets, and changes between compositions or stresses have to be within 50% of their size, with 80% going the right way.", "The lattice constant a, against AlScN and GaScN films: 0.8% off on 13 values (mark 1%); the changes are 31% off; 9 of 9 go the right way. This met our marks.", "The ratio c/a, against AlScN, AlBN, GaScN and ZnMgO films: 0.9% off on 20 values (mark 1.5%); the changes are 33% off; 12 of 12 go the right way. This met our marks.", "The HSE06 gap, against AlScN, AlBN, AlYN and ZnMgO films: 12% off on 13 values (mark 10%); the changes are 39% off; 7 of 8 go the right way. This missed our marks.", "The dopant's share past which rock salt is lower than wurtzite, against where it first appears in films: 33% off on 4 values (mark 25%). This missed our marks. It's 49% against 35 to 40% in AlScN, 37% against 58% in ZnMgO, and 19% against 30% in AlCrN.", "Other dopants weren't checked, nor the effects of vacancies or strain.", "VASP's r²SCAN+rVV10 differs by 1% on 7 energies (of 339 meV per formula unit on average).", "In undoped crystals, on 33 energies (of 350 meV per formula unit on average), the differences from the RPA are 3% for r²SCAN+rVV10, 5% for r²SCAN, 9% for PBEsol, 6% for LDA and 4% for HSE06.", "A doped cell's stress-free phases are searched twice, the second time harder. So a lower form may remain.", "Another quasi-random arrangement of the dopants changed 36 energies between phases by 5% on average, and 27 meV per formula unit at most."], "energy_over_the_wurtzite_phase_meV_per_formula_unit": {"layered hexagonal (held flat)": {"r²SCAN+rVV10": 186.5, "r²SCAN": 196.9, "PBEsol": 148.0, "LDA": 142.7, "HSE06": 184.8, "methods_agree_on_the_sign": "yes"}, "rock salt": {"r²SCAN+rVV10": 316.3, "r²SCAN": 359.5, "PBEsol": 220.3, "LDA": 205.5, "HSE06": 314.4, "methods_agree_on_the_sign": "yes"}, "zinc blende": {"r²SCAN+rVV10": 105.3, "r²SCAN": 105.2, "PBEsol": 98.2, "LDA": 100.6, "HSE06": 109.3, "methods_agree_on_the_sign": "yes"}}, "lowest_of_these": {"r²SCAN+rVV10": "wurtzite", "r²SCAN": "wurtzite", "PBEsol": "wurtzite", "LDA": "wurtzite", "HSE06": "wurtzite"}, "changes": {"from": "AlN, stress-free", "the layered hexagonal (held flat) phase's energy over the wurtzite phase's, in meV per formula unit": {"r²SCAN+rVV10": -30.9, "r²SCAN": -30.5, "PBEsol": -36.7, "LDA": -38.5, "HSE06": -31.1, "methods_agree_on_the_sign": "yes"}, "the rock salt phase's energy over the wurtzite phase's, in meV per formula unit": {"r²SCAN+rVV10": 15.4, "r²SCAN": 17.3, "PBEsol": 11.6, "LDA": 11.5, "HSE06": 24.0, "methods_agree_on_the_sign": "yes"}, "the zinc blende phase's energy over the wurtzite phase's, in meV per formula unit": {"r²SCAN+rVV10": 57.4, "r²SCAN": 56.9, "PBEsol": 53.7, "LDA": 55.5, "HSE06": 57.0, "methods_agree_on_the_sign": "yes"}, "the wurtzite phase's gap, in eV": {"r²SCAN+rVV10": -2.03, "r²SCAN": -2.02, "PBEsol": -1.64, "LDA": -1.98, "HSE06": -1.85, "methods_agree_on_the_sign": "yes"}, "the wurtzite phase's last filled and first empty levels, in eV": {"HSE06": [0.83, -1.01]}}, "phases": {"wurtzite": {"search": "PET-MAD relaxed 51 starts, of which 51 kept this phase, and r²SCAN+rVV10 refined 2.", "r²SCAN+rVV10": {"a_A": 3.177, "c_A": 5.033, "c_over_a": 1.584, "mean_u": 0.3842, "least_and_most_buckling_of_a_column_A": [0.39, 0.66], "volume_per_cation_site_A3": 21.99, "by_element": {"Al": {"coordination": 3.9, "bond_A": 1.898, "bader_charge_e": 2.49}, "Ca": {"coordination": 4.1, "bond_A": 2.241, "bader_charge_e": 1.43}, "Ta": {"coordination": 3.9, "bond_A": 1.936, "bader_charge_e": 2.5}, "N": {"coordination": 3.8, "bond_A": 1.906, "bader_charge_e": -2.41}}}, "r²SCAN": {"a_A": 3.181, "c_A": 5.041}, "PBEsol": {"a_A": 3.185, "c_A": 5.037}, "LDA": {"a_A": 3.16, "c_A": 4.994}, "gap_eV": {"r²SCAN+rVV10": 2.86, "r²SCAN": 2.88, "PBEsol": 2.47, "LDA": 2.44, "HSE06": 3.78}}, "layered hexagonal (held flat)": {"r²SCAN+rVV10": {"a_A": 3.362, "c_A": 4.229, "c_over_a": 1.258, "mean_u": 0.5, "least_and_most_buckling_of_a_column_A": [0.0, 0.0], "volume_per_cation_site_A3": 20.7, "by_element": {"Al": {"coordination": 4.5, "bond_A": 1.957, "bader_charge_e": 2.52}, "Ca": {"coordination": 4.9, "bond_A": 2.233, "bader_charge_e": 1.39}, "Ta": {"coordination": 4.6, "bond_A": 1.989, "bader_charge_e": 2.55}, "N": {"coordination": 4.4, "bond_A": 1.967, "bader_charge_e": -2.42}}}, "r²SCAN": {"a_A": 3.366, "c_A": 4.236}, "PBEsol": {"a_A": 3.372, "c_A": 4.228}, "LDA": {"a_A": 3.347, "c_A": 4.186}, "gap_eV": {"r²SCAN+rVV10": 2.1, "r²SCAN": 2.12, "PBEsol": 1.75, "LDA": 1.71, "HSE06": 2.9}, "last_filled_and_first_empty_levels'_shifts_from_the_wurtzite_phase_eV": {"HSE06": [0.52, -0.36]}}, "rock salt": {"search": "PET-MAD relaxed 51 starts, of which 51 kept this phase, and r²SCAN+rVV10 refined 2.", "r²SCAN+rVV10": {"a_A": 4.139, "volume_per_cation_site_A3": 17.72, "by_element": {"Al": {"coordination": 5.8, "bond_A": 2.042, "bader_charge_e": 2.53}, "Ta": {"coordination": 5.9, "bond_A": 2.076, "bader_charge_e": 2.67}, "Ca": {"coordination": 5.9, "bond_A": 2.231, "bader_charge_e": 1.37}, "N": {"coordination": 5.7, "bond_A": 2.052, "bader_charge_e": -2.44}}}, "r²SCAN": {"a_A": 4.144}, "PBEsol": {"a_A": 4.145}, "LDA": {"a_A": 4.11}, "gap_eV": {"r²SCAN+rVV10": 2.11, "r²SCAN": 2.13, "PBEsol": 1.68, "LDA": 1.63, "HSE06": 2.91}, "last_filled_and_first_empty_levels'_shifts_from_the_wurtzite_phase_eV": {"HSE06": [0.26, -0.62]}}, "zinc blende": {"search": "PET-MAD relaxed 51 starts, of which 51 kept this phase, and r²SCAN+rVV10 refined 2.", "r²SCAN+rVV10": {"a_A": 4.456, "volume_per_cation_site_A3": 22.12, "by_element": {"Al": {"coordination": 3.9, "bond_A": 1.899, "bader_charge_e": 2.49}, "Ta": {"coordination": 4.0, "bond_A": 1.944, "bader_charge_e": 2.49}, "Ca": {"coordination": 4.0, "bond_A": 2.236, "bader_charge_e": 1.42}, "N": {"coordination": 3.7, "bond_A": 1.906, "bader_charge_e": -2.4}}}, "r²SCAN": {"a_A": 4.462}, "PBEsol": {"a_A": 4.464}, "LDA": {"a_A": 4.428}, "gap_eV": {"r²SCAN+rVV10": 1.93, "r²SCAN": 1.97, "PBEsol": 1.52, "LDA": 1.51, "HSE06": 2.66}, "last_filled_and_first_empty_levels'_shifts_from_the_wurtzite_phase_eV": {"HSE06": [0.45, -0.67]}}}, "r²SCAN+rVV10_structure_of_the_wurtzite_phase": {"cell_A": [[9.53, 0.0, 0.0], [0.0, 11.005, 0.0], [0.0, 0.0, 10.065]], "fractional_positions": {"Al": "0.9989 0.0026 0.0013; 0.1651 0.2489 0.9987; 0.0002 0.1610 0.2485; 0.1596 0.4151 0.2472; 0.9960 0.9990 0.4996; 0.1586 0.2529 0.4943; 0.0000 0.1665 0.7490; 0.1574 0.4130 0.7563; 0.0024 0.5024 0.9968; 0.1594 0.7537 0.0060; 0.0098 0.6664 0.2517; 0.1641 0.9182 0.2504; 0.9945 0.4971 0.5085; 0.1590 0.7558 0.4936; 0.9942 0.6653 0.7508; 0.1602 0.9224 0.7582; 0.3323 0.0019 0.9992; 0.5019 0.2482 0.0046; 0.3311 0.1747 0.2463; 0.5032 0.4098 0.2503; 0.5076 0.2445 0.4915; 0.3326 0.1597 0.7531; 0.3321 0.4950 0.0138; 0.5017 0.7545 0.9986; 0.3271 0.6716 0.2547; 0.5013 0.9227 0.2494; 0.5029 0.7568 0.4983; 0.5028 0.9231 0.7563; 0.6688 0.0011 0.0000; 0.8330 0.2437 0.9957; 0.6703 0.1584 0.2485; 0.6742 0.9967 0.4996; 0.8332 0.2461 0.5061; 0.6655 0.1581 0.7473; 0.8347 0.4159 0.7471; 0.6655 0.5006 0.9942; 0.8373 0.7541 0.9951; 0.8372 0.9228 0.2517; 0.6767 0.4948 0.5109; 0.8399 0.7529 0.5030; 0.6757 0.6706 0.7526; 0.8362 0.9184 0.7510", "Ca": "0.3353 0.0073 0.4951; 0.4967 0.4054 0.7453; 0.3301 0.4916 0.4788; 0.8406 0.4089 0.2527", "Ta": "0.3274 0.6759 0.7497; 0.6656 0.6741 0.2484", "N": "0.0018 0.9972 0.1884; 0.1618 0.2497 0.1853; 0.9966 0.1618 0.4412; 0.1290 0.4068 0.4280; 0.9990 0.0012 0.6917; 0.1673 0.2500 0.6905; 0.0024 0.1652 0.9368; 0.1685 0.4157 0.9438; 0.0225 0.5161 0.1770; 0.1682 0.7538 0.1914; 0.9975 0.6629 0.4430; 0.1410 0.9100 0.4328; 0.0010 0.5011 0.6999; 0.1547 0.7569 0.6909; 0.9996 0.6703 0.9383; 0.1631 0.9162 0.9475; 0.3330 0.0028 0.1956; 0.5059 0.2451 0.1915; 0.3304 0.2014 0.4270; 0.5358 0.4054 0.4352; 0.3297 0.9918 0.7203; 0.4982 0.2145 0.6759; 0.3338 0.1688 0.9446; 0.4982 0.4168 0.9683; 0.3340 0.5007 0.2080; 0.4920 0.7545 0.1875; 0.3332 0.6944 0.4407; 0.5290 0.9074 0.4305; 0.3044 0.5161 0.7036; 0.5079 0.7532 0.6914; 0.3314 0.6685 0.9474; 0.5020 0.9168 0.9458; 0.6680 0.9935 0.1874; 0.8341 0.2204 0.1785; 0.6737 0.1587 0.4382; 0.8350 0.4118 0.4753; 0.6708 0.9930 0.6916; 0.8312 0.2456 0.6975; 0.6636 0.1644 0.9371; 0.8332 0.4158 0.9453; 0.6495 0.5154 0.1841; 0.8409 0.7533 0.1889; 0.6702 0.6642 0.4428; 0.8353 0.9138 0.4406; 0.6845 0.5145 0.6955; 0.8363 0.7541 0.6920; 0.6678 0.6717 0.9449; 0.8346 0.9181 0.9410"}}, "run_times": ["one phase's search with PET-MAD, and its r²SCAN+rVV10 relaxations in our DFT code, 6 runs (96 atoms): 113 to 198 s each on 8 vCPUs (AMD EPYC, Intel Xeon).", "one route's r²SCAN+rVV10 relaxations and elastic bands in our DFT code, with starts and steps from PET-MAD (96 atoms): 452 s on 8 vCPUs (AMD EPYC).", "r²SCAN+rVV10 single points in our DFT code, with a search for lower electronic states and Bader charges (96 atoms): 863 s on 8 vCPUs (Intel Xeon).", "the phases, bands and saddle relaxed again in r²SCAN, in our DFT code, with steps from PET-MAD (96 atoms): 640 s on 8 vCPUs (Intel Xeon).", "r²SCAN single points in our DFT code, with a search for lower electronic states (96 atoms): 464 s on 8 vCPUs (AMD EPYC 9755).", "the phases, bands and saddle relaxed again in PBEsol, in our DFT code, with steps from PET-MAD (96 atoms): 351 s on 8 vCPUs (Intel Xeon).", "PBEsol single points in our DFT code, with a search for lower electronic states (96 atoms): 447 s on 8 vCPUs (Intel Xeon).", "the phases, bands and saddle relaxed again in LDA, in our DFT code, with steps from PET-MAD (96 atoms): 673 s on 8 vCPUs (Intel Xeon).", "LDA single points in our DFT code, with a search for lower electronic states (96 atoms): 60 s on 8 vCPUs (Intel Xeon).", "HSE06 single points in our DFT code, with a search for lower electronic states (96 atoms): 902 s on 16 vCPUs (Intel Xeon)."]}